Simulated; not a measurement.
{"formula": "K3NaCe2O6", "space_group": "C2/m", "property": "relaxed structure and formation energy", "method": {"name": "r²SCAN", "program": "dft", "known_error": "On oxides and halides in our tests, it missed measured formation enthalpies by 0.07 eV per atom and volumes by 1% on average. Its competing phases and elements may have used any of our builds. Put on one zero, their energies agreed within 0.13 meV per atom in nine of ten, but about one magnetic run in fifty ended in another state."}, "notes": ["A learned potential took the relaxation's first steps, and DFT finished it. No distortion of lower symmetry was looked for, except any that an order of spins or orbitals brings, so the crystal may be unstable against one.", "The hull is built from a list of measured and predicted phases of these elements, in the same method. Most of those were relaxed by a learned potential and then loosely by DFT, which in a few left the potential's cell as it was.", "A label such as K1 counts that element's sites, in the structure's order.", "The formation energy is relative to bcc K, bcc Na, fcc Ce and O₂ molecules.", "The gap in r²SCAN is typically 20 to 30% too narrow, by our tests."], "caution": "Some of these results are doubtful; see the notes after them.", "structure": {"cell": {"a": 6.127, "b": 10.606, "c": 6.486, "beta": 108.25}, "sites": [["K", "2a", 0, 0, 0], ["K", "4g", 0, 0.3446, 0], ["Na", "2d", 0, 0.5, 0.5], ["Ce", "4h", 0, 0.1672, 0.5], ["O", "4i", 0.1976, 0, 0.6901], ["O", "8j", 0.2491, 0.3155, 0.6937]], "relaxed_in": "r²SCAN", "before_relaxation": {"source": "a calculated one from the Alexandria database", "space_group": "C2/m", "cell": {"a": 6.182, "b": 10.696, "c": 6.561, "beta": 108.32}, "sites": [["K", "2a", 0, 0, 0], ["K", "4g", 0, 0.3433, 0], ["Na", "2d", 0, 0.5, 0.5], ["Ce", "4h", 0, 0.1673, 0.5], ["O", "4i", 0.1949, 0, 0.6899], ["O", "8j", 0.2499, 0.3143, 0.6923]]}}, "values": {"formation_energy_eV_per_atom": -2.659, "energy_above_hull_meV_per_atom": 0, "cohesive_energy_eV_per_atom": 5.04, "band_gap_eV": 2.69, "gap_is_direct": true, "least_direct_gap_eV": 2.69, "density_g_per_cm3": 4.29, "volume_Å3_per_atom": 16.68, "magnetic_order": "none", "dimensions_of_bonding": 3, "is_polar": false, "nearest_neighbours_Å": {"Ce–O": 2.28, "Na–O": 2.53, "K–O": 2.65}, "neighbours": {"K1": "6 O (2 at 2.65 and 4 at 2.87 Å) [KO₆ octahedron, angles 75 to 105°]", "K2": "6 O (2 at 2.70, 2 at 2.80 and 2 at 2.88 Å) [KO₆ octahedron, angles 74 to 108°]", "Na": "6 O (2 at 2.53 and 4 at 2.56 Å) [NaO₆ octahedron, angles 80 to 100°]", "Ce": "6 O at 2.28 Å [CeO₆ octahedron, angles 78 to 96°]", "O1": "2 Ce at 2.28 Å (102° apart), 1 Na at 2.53 Å and 3 K (1 at 2.65 and 2 at 2.80 Å)", "O2": "2 Ce at 2.28 Å (102° apart), 1 Na at 2.56 Å and 3 K (1 at 2.70, 1 at 2.87 and 1 at 2.88 Å)"}, "shortest_distances_of_other_pairs_Å": {"K–K": 3.3, "Na–Ce": 3.53, "Ce–Ce": 3.53, "K–Na": 3.64, "K–Ce": 3.7}, "lowest_mixture_of_other_formulas": [{"formula": "K2CeO3", "space_group": "C2/m", "share_of_atoms": 0.75, "formation_energy_eV_per_atom": -2.642, "structure_is_by_analogy": true}, {"formula": "Na2CeO3", "space_group": "C2/c", "share_of_atoms": 0.25, "formation_energy_eV_per_atom": -2.673, "structure_is_from": "the Materials Project"}], "energy_above_that_mixture_meV_per_atom": -9}, "notes_on_the_results": {"notes": ["Through its 6 O, Na shares edges with 6 Ce. Through its 6 O, Ce shares edges with 3 Na and 3 Ce. That count leaves out K.", "Another structure of this formula, one built by analogy with a form of K₃NaTh₂O₆, in space group C2/c, is level with the crystal, and has nearly the same volume.", "No moments survive from a start with parallel spins.", "The band gap is direct, at the zone-boundary point k = (0, 0, 0.5). The valence bands are as high at Γ, to within 0.01 eV. Here k is in the reciprocal axes of the conventional cell."]}, "run_times": {"relaxation_and_ground_state": ["The learned potential PET-MAD, first guess at the structure, which DFT may not use (12 atoms): 9 s on 4 vCPUs (AMD EPYC).", "r²SCAN single point, 2 runs (12 atoms): 19 s (45 k-points, spin-polarised) and 28 s (192 k-points) on 4 vCPUs (Intel Xeon).", "r²SCAN relaxation (12 atoms, 45 k-points, 5 steps): 15 s on 4 vCPUs (Intel Xeon).", "r²SCAN single point with band energies (12 atoms, 45 k-points, bands at 85 k-points): 7 s on 16 vCPUs (Intel Xeon).", "r²SCAN single point with band energies (12 atoms, 45 k-points, bands at 11 k-points): 13 s on 4 vCPUs (Intel Xeon).", "Together these used 7.5 vCPU-minutes."]}}